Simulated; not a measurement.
{"formula": "Ca2MnCrO6", "space_group": "P-1", "property": "relaxed structure and formation energy", "method": {"name": "r²SCAN+U (U = 1.7 eV on Mn and 1 eV on Cr)", "program": "dft", "known_error": "On oxides and halides with a U in our tests, it missed measured formation enthalpies by 0.03 eV per atom and volumes by 1% on average. Its competing phases and elements may have used any of our builds. Put on one zero, their energies agreed within 0.13 meV per atom in nine of ten, but about one magnetic run in fifty ended in another state."}, "notes": ["A learned potential took the relaxation's first steps, and DFT finished it. No distortion of lower symmetry was looked for, except any that an order of spins or orbitals brings, so the crystal may be unstable against one.", "The hull is built from a list of measured and predicted phases of these elements, in the same method. Most of those were relaxed by a learned potential and then loosely by DFT, which in a few left the potential's cell as it was.", "The energies of the metals with a U, and of O₂, F₂ and Cl₂, each have a shift that is fitted to measured formation enthalpies.", "A label such as Ca1 counts that element's sites, in the structure's order.", "The formation energy is relative to fcc Ca, Mn's fitted energy, Cr's fitted energy and O₂'s fitted energy.", "Our list of phases has no other structure of this formula, so none was compared.", "In our tests on oxides, the gap in r²SCAN with a U missed measured ones by 0.5 eV on average, and was about as often too wide as too narrow.", "r²SCAN+U can choose the wrong magnetic order, or give one to a crystal that really has none.", "With a U, an order of the d orbitals can distort a crystal far more than it really does."], "caution": "Some of these results are doubtful; see the notes after them.", "values": {"formation_energy_eV_per_atom": -2.591, "energy_above_hull_meV_per_atom": 33, "band_gap_eV": 0.45, "gap_is_direct": true, "least_direct_gap_eV": 0.45, "density_g_per_cm3": 4.53, "volume_Å3_per_atom": 10.38, "magnetic_order": "ferrimagnetic", "kind_of_order_is_decided_in_this_method": null, "net_moment_μB_per_formula_unit": 1.0, "dimensions_of_bonding": 3, "is_polar": false, "nearest_neighbours_Å": {"Cr–O": 1.88, "Mn–O": 1.88, "Ca–O": 2.31}, "neighbours": {"Ca1 and Ca2": "10 O (8 at 2.31 to 2.60 and 2 at 2.93 to 3.00 Å) [2 more O at 3.12 to 3.17 Å]", "Mn1 and Mn2": "6 O at 1.88 to 1.92 Å [MnO₆ octahedron]", "Cr1 and Cr2": "6 O at 1.88 to 1.94 Å [CrO₆ octahedron]", "O1": "2 Mn at 1.89 and 1.90 Å (155° apart) and 4 Ca (2 at 2.31 to 2.40 and 2 at 2.99 to 3.00 Å)", "O2, O3, O4 and O5": "1 Mn at 1.88 to 1.92 Å, 1 Cr at 1.91 to 1.94 Å (Mn–O–Cr 156 to 158°) and 3 Ca at 2.33 to 2.60 Å", "O6": "2 Cr at 1.88 Å (160° apart) and 4 Ca (2 at 2.35 to 2.44 and 2 at 2.93 to 2.95 Å)"}, "shortest_distances_of_other_pairs_Å": {"Ca–Mn": 3.07, "Ca–Cr": 3.07, "Ca–Ca": 3.68, "Mn–Mn": 3.7, "Cr–Cr": 3.7, "Mn–Cr": 3.74}, "lowest_mixture_of_other_formulas": [{"formula": "Ca2MnO4", "space_group": "I4_1/acd", "share_of_atoms": 0.35, "formation_energy_eV_per_atom": -2.784, "structure_is_from": "the Materials Project"}, {"formula": "CaCr2O4", "space_group": "Pnma", "share_of_atoms": 0.233, "formation_energy_eV_per_atom": -2.708, "structure_is_from": "the Materials Project"}, {"formula": "Ca2Mn3O8", "space_group": "C2/m", "share_of_atoms": 0.217, "formation_energy_eV_per_atom": -2.432, "structure_is_from": "the Materials Project"}, {"formula": "CaCrO4", "space_group": "I4_1/amd", "share_of_atoms": 0.2, "formation_energy_eV_per_atom": -2.456, "structure_is_from": "the Materials Project"}], "energy_above_that_mixture_meV_per_atom": 33}, "structure": {"cell": {"a": 5.274, "b": 5.321, "c": 7.4, "alpha": 90.16, "beta": 90.16, "gamma": 90.08}, "sites": [["Ca", "2i", 0.0056, 0.5386, 0.2496], ["Ca", "2i", 0.4897, 0.0372, 0.2505], ["Mn", "1a", 0, 0, 0], ["Mn", "1b", 0, 0, 0.5], ["Cr", "1e", 0.5, 0.5, 0], ["Cr", "1h", 0.5, 0.5, 0.5], ["O", "2i", 0.076, 0.017, 0.7503], ["O", "2i", 0.2091, 0.283, 0.0392], ["O", "2i", 0.2119, 0.2883, 0.4649], ["O", "2i", 0.2834, 0.7908, 0.4637], ["O", "2i", 0.2874, 0.7859, 0.0336], ["O", "2i", 0.4379, 0.5094, 0.7497]], "relaxed_in": "r²SCAN+U (U = 1.7 eV on Mn and 1 eV on Cr)", "before_relaxation": {"source": "a calculated one from the Open Quantum Materials Database", "space_group": "P2_1/m", "cell": {"a": 5.261, "b": 7.473, "c": 5.37, "beta": 90.32}, "sites": [["Ca", "2e", 0.0084, 0.25, 0.4533], ["Ca", "2e", 0.4878, 0.25, 0.9523], ["Mn", "2a", 0, 0, 0], ["Cr", "2d", 0.5, 0, 0.5], ["O", "2e", 0.5776, 0.25, 0.5189], ["O", "2e", 0.9179, 0.25, 0.0213], ["O", "4f", 0.2054, 0.0423, 0.7091], ["O", "4f", 0.2954, 0.0403, 0.2063]]}}, "notes_on_the_results": {"notes": ["The crystal's structure is within 0.1 Å of space group P2_1/m.", "The crystal's relaxation began in space group P2_1/m with 20 atoms in the primitive cell, and didn't keep that symmetry.", "Through its 10 O, each Ca shares faces with 2 Ca, 2 Mn and 2 Cr, edges with 4 Ca, 2 Mn and 2 Cr, and corners with 8 Ca. Through its 6 O, each Mn shares faces with 4 Ca, edges with 4 Ca, and corners with 2 Mn (Mn–O–Mn 155°) and 4 Cr. Through its 6 O, each Cr shares faces with 4 Ca, edges with 4 Ca, and corners with 4 Mn and 2 Cr (Cr–O–Cr 160°).", "Against the structure on which the magnetic orders were first compared, the lowest one's relaxation shifts atoms by up to 0.05 Å.", "Occupations of the d shells' natural orbitals, out of 1 for each spin, with U = 1 eV on Cr and 1.7 eV on Mn: Mn1, majority 0.99 × 3, 0.47, 0.46 and minority 0.33, 0.31, 0.17, 0.15 × 2; Mn2, majority 0.99 × 3, 0.47, 0.46 and minority 0.32, 0.31, 0.17, 0.15, 0.14; Cr1, majority 0.97, 0.94, 0.44, 0.39, 0.35 and minority 0.32, 0.31, 0.22, 0.17, 0.16; Cr2, majority 0.97, 0.94, 0.44, 0.40, 0.35 and minority 0.32, 0.31, 0.22, 0.18, 0.16.", "The electrons with a U may settle in several states, and this is the lowest that a search found in this cell. The orbitals with a U have less symmetry than the starting structure, and the atoms were free to follow.", "The band gap is direct, at the zone-boundary point k = (0.5, −0.5, 0). Both edges of the gap belong to the minority spin. Here k is in the reciprocal axes of the conventional cell.", "The search for the ground state also went on from the structure and moments of another calculation of this crystal, which had ended lower than its usual starts, and whose times aren't counted here.", "An antiferromagnet with a longer period may be lower."]}, "run_times": {"relaxation_and_ground_state": ["The learned potential PET-OMat, first guess at the structure, which DFT may not use (20 atoms): 12 s on 4 vCPUs (AMD EPYC).", "r²SCAN+U single point, 13 runs (20 atoms): from 14 s (60 k-points, light settings) to 39 s (54 k-points, spin-polarised) on 4 vCPUs (AMD EPYC), summing to 5.7 min.", "r²SCAN+U single point, 48 runs (spin-polarised): from 9 s (20 atoms, 72 k-points, light settings) to 2.6 min (40 atoms, 240 k-points) on 16 vCPUs, summing to 21 min.", "r²SCAN+U search for the lowest filling of the orbitals, 2 runs (20 atoms, 12 k-points, spin-polarised, light settings): 25 s to 1.9 min each on 4 vCPUs (AMD EPYC).", "r²SCAN+U search for the lowest filling of the orbitals (20 atoms, 18 k-points, spin-polarised, light settings): 15 s on 16 vCPUs (Intel Xeon).", "r²SCAN+U relaxation, 9 runs (spin-polarised): from 23 s (20 atoms, 96 k-points, 5 steps) to 2.1 min (20 atoms, 96 k-points, 9 steps) on 16 vCPUs, summing to 9.1 min.", "r²SCAN+U single point with band energies, 2 runs (20 atoms, 192 k-points, spin-polarised): 32 s (bands at 39 k-points) and 36 s (bands at 295 k-points) on 16 vCPUs (Intel Xeon).", "Together these used 9.0 vCPU-hours."]}}